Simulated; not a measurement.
{"formula": "YbTaO4", "space_group": "C2/c", "property": "effective masses", "method": {"name": "r²SCAN without spin–orbit coupling or phonons, as the bare bands' conductivity masses, averaged over each edge's carriers at 300 K", "program": "The DFT code and BoltzTraP2 26.3.1"}, "notes": ["A carrier's mass is the harmonic mean over directions.", "The distance to the next band is the least at one k-point, among the states within 0.1 eV of the edge.", "A density-of-states mass is that of one band with both spins which would hold as many carriers.", "Spin–orbit coupling on its heavy atoms can change the masses markedly.", "The moments are held in their order, which a real crystal may have lost at 300 K. Another order, even of nearly the same energy, can halve or double a heavy mass.", "Values are capped at 50 mₑ. A heavier mass is only rough, and the interpolation's noise can make it far too light.", "Coordinates of k are in the reciprocal axes of the conventional cell.", "The remaining notes are on the crystal's structure and ground state.", "r²SCAN binds trivalent Yb too weakly, by about 0.6 eV for each Yb atom beyond its usual error, and divalent YbCl₂ by 0.4, in our tests against measurement. It also puts Yb's filled 4f levels too high, which narrows the gap of a compound of divalent Yb or closes it.", "Beside the open 4f shell of trivalent Ce, Eu or Yb, the gap in r²SCAN usually opens at the 4f levels, and was 4 to 8 times too narrow in our tests on five oxides.", "With spin–orbit coupling a gap in r²SCAN is usually too narrow, so it needn't be nearer the real one than the gap without.", "r²SCAN can choose the wrong magnetic order, or give one to a crystal that really has none."], "caution": "Some of these results are doubtful; see the notes after them.", "structure": {"cell": {"a": 6.937, "b": 10.814, "c": 5.037, "beta": 131.05}, "sites": [["Yb", "4e", 0, 0.1308, 0.25], ["Ta", "4e", 0, 0.6038, 0.25], ["O", "8f", 0.1614, 0.2876, 0.6629], ["O", "8f", 0.2448, 0.4693, 0.2149]], "relaxed_in": "r²SCAN", "starting_structure": "a calculated one from the Materials Project"}, "values": {"electron_mass_mₑ": 37, "electron_masses_by_direction_mₑ": {"at 4° from c": 20, "along b": "over 50", "at 4° from the normal to the bc plane": "over 50"}, "electron_density_of_states_mass_mₑ": 13, "effective_density_of_conduction_states_at_300_K_per_cm3": 1.2e+21, "conduction_bottom_at": "zone-boundary point k = (0, 1, 0)", "distance_to_the_next_conduction_band_of_its_spin_eV": 0.0, "distance_to_the_conduction_bottom_of_the_other_spin_eV": 3.43, "hole_mass_mₑ": 4.1, "hole_masses_by_direction_mₑ": {"at 5° from the normal to the bc plane": 2.2, "at 5° from c": 5.7, "along b": 10}, "hole_density_of_states_mass_mₑ": 2.7, "effective_density_of_valence_states_at_300_K_per_cm3": 1.1e+20, "valence_top_at": "Γ", "distance_to_the_next_valence_band_of_its_spin_eV": 0.01, "distance_to_the_valence_top_of_the_other_spin_eV": 0.28}, "ground_state": {"method": "r²SCAN", "program": "dft", "energy_above_hull_meV_per_atom": 0, "magnetic_order": "ferromagnetic", "kind_of_order_is_decided_in_this_method": false}, "notes_on_the_results": {"notes": ["Electrons, whose edge lies at the zone-boundary point k = (0, 1, 0): 20.2 mₑ at 4° from c, 57 along b and 68 at 4° from the normal to the bc plane, with a harmonic mean of 36.7. Their density-of-states mass, that of one band with both spins which would hold as many carriers as all their valleys do, is 13.1 mₑ. At the edge's own wavevector, the next band of its spin lies 0.12 eV higher. Among the states within 0.1 eV of the edge, that vertical distance falls to zero. The other spin's edge lies about 3.43 eV higher.", "HSE06 puts the conduction bottom at Γ, so the electrons' masses may differ from these.", "The gap of these bands, 0.90 eV, is well under HSE06's, 4.63, so their edges may be other states than the real ones, or have other shapes.", "The remaining notes are on the crystal's structure and ground state.", "The magnetic order is undecided, since the lowest states are too close to rank with confidence.", "The gap depends on the order: in r²SCAN and on the same k-points, another state, with opposed spins and no net moment, has a gap that is 0.12 eV wider."], "on_the_method": {"known_error": "We have no test on magnets or on bands as narrow as its electrons' and holes', whose masses depend strongly on the functional, and whose real carriers often hop as small polarons."}}, "run_times": {"this_property": ["r²SCAN single point with band energies, 5 runs (12 atoms, 288 k-points, spin-polarised): from 41 s (bands at 125 k-points) to 56 s (bands at 320 k-points) on 16 vCPUs (AMD EPYC), summing to 4.1 min.", "BoltzTraP2, band interpolation and Boltzmann transport (12 atoms, 9 bands, 496 irreducible k-points): 11 s on 4 vCPUs (AMD EPYC).", "Together these used 67 vCPU-minutes."]}}